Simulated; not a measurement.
{"formula": "K2NaUCl6", "space_group": "P2_1/c", "property": "refractive index and optical absorption", "method": {"name": "r²SCAN+U by independent particles, moved to HSE06's gap, without excitons, local fields, phonons or spin–orbit coupling", "program": "dft", "known_error": "We have no test on magnets, and in our tests on 54 other crystals with direct gaps over 1.2 eV, it missed the refractive index measured below the gap by 3% on average."}, "notes": ["In a magnet one shift for all transitions is crude, and those within an ion's own shell, which colour many such crystals, are missing. With uranium, spin–orbit coupling could lower the edge by anything from almost nothing to about 1.2 eV, and no value from this spectrum is corrected for that. If p, d or f levels of uranium form a band edge, spin–orbit coupling mixes them, which can brighten a weak or forbidden transition, though not one that parity forbids. r²SCAN+U misplaces the f levels of uranium, so the transitions from or to them are unreliable.", "Spin–orbit coupling, which is left out, splits a partly filled f shell, and may change the gap and this spectrum markedly.", "The onsets share the error of HSE06's gap. We have no test on such magnets, and in our tests on four magnetic dioxides of actinides HSE06 missed the measured gap by 0.3 eV on average.", "Coordinates of k are in the reciprocal axes of the conventional cell.", "The remaining notes are on the crystal's structure and ground state.", "The ground state's moments on uranium are the spins alone, without the orbital moments that spin–orbit coupling brings. The real moments on uranium, and their order, may be quite different, or they may vanish.", "In our tests on UO₂, CeO₂ and CeF₃, the gap in r²SCAN+U was about 1 to 3 eV too narrow (against the measured gaps in Chen and Kaltsoyannis, J. Phys. Chem. C 126, 11426, 2022; Lukens et al., Chemical Science, 2023; and Itoh et al., Journal of Luminescence, 2009).", "With spin–orbit coupling a gap in r²SCAN+U is usually too narrow, so it needn't be nearer the real one than the gap without.", "r²SCAN+U can choose the wrong magnetic order, or give one to a crystal that really has none."], "caution": "The crystal's structure or ground state is in some doubt; see the notes after the results.", "structure": {"cell": {"a": 7.304, "b": 7.73, "c": 12.662, "beta": 123.8}, "sites": [["K", "4e", 0.2172, 0.0756, 0.7447], ["Na", "2a", 0, 0, 0], ["U", "2d", 0.5, 0, 0.5], ["Cl", "4e", 0.1388, 0.1951, 0.4445], ["Cl", "4e", 0.2489, 0.702, 0.4391], ["Cl", "4e", 0.3655, 0.0387, 0.2496]], "relaxed_in": "r²SCAN+U (U = 1 eV on uranium)", "starting_structure": "a calculated one from the Alexandria database"}, "values": {"refractive_index_at_long_wavelengths": 1.67, "electronic_permittivity": 2.78, "refractive_index_at_589_nm": 1.7, "birefringence_at_long_wavelengths": 0.005, "birefringence_at_589_nm": 0.005, "abbe_number": 21, "onset_of_direct_absorption_at_1_per_μm_eV": 3.3, "onset_above_band_gap_eV": 0.04, "onset_of_direct_absorption_at_10_per_μm_eV": 3.46, "direct_absorption_at_589_nm_per_μm": 0, "efficiency_of_an_ideal_solar_cell_0.5_μm_thick_by_direct_absorption_percent": 1.9}, "ground_state": {"method": "r²SCAN+U", "program": "dft", "energy_above_hull_meV_per_atom": 27, "magnetic_order": "ferromagnetic", "kind_of_order_is_decided_in_this_method": false}, "notes_on_the_results": {"notes": ["Every transition is moved up by 0.62 eV, which makes the least direct gap 3.27 eV, as in HSE06. That is also its band gap, to within 0.02 eV.", "The transition across r²SCAN+U's least direct gap, at the zone-boundary point k = (0.5, 0, 0), is weak: its Kane energy 2|p|²/m is 0.11 eV, as a mean over polarisations. Several states lie at each end, and the Kane energy is summed over those at one end. No transition at that point up to 3.0 eV higher has a mean Kane energy of 1 eV.", "The polarisations' onsets lie close together: their spread, from where one reaches 1 per μm to where all do, is 0.01 eV.", "Up to 10 eV, the mean ε₂, smoothed by 0.1 eV, has peaks of 1.5 at 3.6 eV, 3.5 at 7.7 eV and 2.7 at 8.5 eV.", "The remaining notes are on the crystal's structure and ground state.", "The magnetic order is undecided, since the lowest states are too close to rank with confidence. The spins lie 7.3 Å or more apart and hardly couple, so they would be paramagnetic at all but the lowest temperatures."]}, "run_times": {"this_property": ["HSE06 single point with band energies, 2 runs (20 atoms, 12 k-points, bands at 7 k-points, spin-polarised): 14 min each on 16 vCPUs (Intel Xeon).", "PBEsol+U single point, 2 runs (20 atoms, 4 k-points, spin-polarised): 16 s to 3.2 min each on 4 vCPUs (Intel Xeon).", "PBEsol+U search for the lowest filling of the orbitals (20 atoms, 4 k-points, spin-polarised, light settings): 3.4 min on 4 vCPUs (Intel Xeon).", "r²SCAN+U single point with independent-particle optics, 2 runs (20 atoms, 72 k-points, spin-polarised): 2.6 min (1 k-point for the optics, 68 empty bands) and 27 min (128 empty bands, k·p interpolation between the k-points) on 16 vCPUs (Intel Xeon).", "Together these used 16 vCPU-hours."]}}